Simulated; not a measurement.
{"material": "amorphous Ca₂Sm₂O₅ on GaN", "family": "amorphous insulators on GaN and silicon carbide", "design": {"channel": "GaN", "host": "Ca", "guest": "Sm", "share": 0.5, "nitrogen": 0}, "what": "one periodic stack of partly crystallised Ca₂Sm₂O₅ and GaN(0001), with two interfaces", "formula": "Ca24Ga120Sm24H18N120O69", "method": "Quenched from the melt with the learned potential PET-MAD, and partly relaxed in r²SCAN (our DFT code) with the channel's inner planes held. The barriers use this stack's line-up, HSE06 edges for the channel, and dielectric-dependent PBE0 edges for the vibrating glass. The channel is two mirrored halves, whose backs are capped with hydrogen and face each other across a gap.", "check_against_measurements": {"summary": "Barriers for holes were compared with 18 photoemission values from three groups, mostly of simple oxides on GaN. A change of insulator within one group's values was 0.63 eV off, against 1.03 eV for predicting no change, but among the metal oxides alone it was hardly better than predicting no change. Barriers for electrons failed the same check (1.6 eV off, no better than no change), and oxynitrides, the interface's own dipole and the other properties are unchecked.", "properties": {"barrier for holes": {"bar": "missed, with an error in a change of 0.63 eV, where 0.5 was allowed and predicting no change gives 1.03", "least_change_taken_as_resolved": "0.65 eV"}}, "failed": {"barrier for electrons": "an error in a change of 1.63 eV, against a bar of 0.50 and 1.60 for predicting no change"}}, "known_limit": "Against 12 measured cases on GaN and SiC, ten of this method's conduction edges were within about 0.8 eV, as often high as low. MgO's was about 3 eV too low, and that of an oxide of Al and Ti 1.5 eV too high. So a change in the barrier for electrons between insulators was no better than predicting none. Where our DFT code holds a lanthanide's 4f shell in the core, it uses pslibrary's PAW files with an added f projector. That projector was set by agreement with VASP, so a repeat in VASP isn't wholly independent.", "caveats": ["The learned potential treated Sm as Y. DFT has Sm with its 4f shell in the core, so the edges leave out any 4f levels.", "By our own rule, a cell is partly crystallised if its cations' strongest Bragg peak is over half a perfect crystal's. Glassy ones have 0.15 to 0.4 of it, and some lie between.", "The hybrid's gaps of these glasses can miss those of real films by about 2 eV either way. Silica's is 9.9 eV against a measured 8.9 (Afanas'ev and Stesmans, 2000), and MgO's barriers on GaN are 2.3 eV for holes and 0.1 for electrons, against a measured 1.2 and 2.8 (Supardan and colleagues, 2019)."], "quench_ps": 13.8, "partly_crystallised": true, "strongest_bragg_peak_of_the_cations": 0.637, "barriers_ev": {"electrons": 1.182, "holes": 0.552}, "r2scan_gap_at_one_k_point_ev": 1.726, "largest_force_left_ev_angstrom": 0.13, "structure_from_learned_potential": {"lattice_angstrom": [[9.567, 5.524, 0.0], [-9.567, 5.524, 0.0], [0.0, 0.0, 48.291]], "sites_fractional": [["Ga", 0.9967, 0.4911, 0.582], ["Ga", 0.1723, 0.8442, 0.5817], ["Ga", 0.9931, 0.9966, 0.5811], ["Ga", 0.179, 0.3317, 0.5812], ["Ga", 0.3246, 0.6609, 0.5837], ["Ga", 0.3393, 0.166, 0.5827], ["Ga", 0.5077, 0.5047, 0.5817], ["Ga", 0.6601, 0.8231, 0.5797], ["Ga", 0.51, 0.9954, 0.5829], ["Ga", 0.6625, 0.3292, 0.5815], ["Ga", 0.844, 0.6612, 0.5817], ["Ga", 0.837, 0.1695, 0.571], ["N", 0.1602, 0.6661, 0.5692], ["N", 0.346, 0.0032, 0.5687], ["N", 0.1673, 0.1585, 0.5684], ["N", 0.3387, 0.5037, 0.568], ["N", 0.4938, 0.8254, 0.568], ["N", 0.4994, 0.3334, 0.5679], ["N", 0.6773, 0.6661, 0.5675], ["N", 0.828, 0.9966, 0.5669], ["N", 0.6672, 0.1652, 0.567], ["N", 0.8318, 0.4908, 0.5675], ["N", 0.001, 0.8348, 0.5679], ["N", 0.0097, 0.3324, 0.5672], ["Ga", 0.1664, 0.6672, 0.5283], ["Ga", 0.3351, 0.0007, 0.528], ["Ga", 0.1673, 0.1654, 0.5278], ["Ga", 0.335, 0.5018, 0.5278], ["Ga", 0.498, 0.832, 0.5277], ["Ga", 0.4993, 0.3334, 0.5277], ["Ga", 0.6681, 0.6656, 0.5274], ["Ga", 0.8328, 0.997, 0.5259], ["Ga", 0.6634, 0.1663, 0.5262], ["Ga", 0.833, 0.499, 0.5274], ["Ga", 0.0, 0.8329, 0.5275], ["Ga", 0.0044, 0.3366, 0.5261], ["N", 0.0, 0.5, 0.514], ["N", 0.1667, 0.8333, 0.514], ["N", 0.0, 0.0, 0.514], ["N", 0.1667, 0.3333, 0.514], ["N", 0.3333, 0.6667, 0.514], ["N", 0.3333, 0.1667, 0.514], ["N", 0.5, 0.5, 0.514], ["N", 0.6667, 0.8333, 0.514], ["N", 0.5, 0.0, 0.514], ["N", 0.6667, 0.3333, 0.514], ["N", 0.8333, 0.6667, 0.514], ["N", 0.8333, 0.1667, 0.514], ["Ga", 0.0, 0.5, 0.4734], ["Ga", 0.1667, 0.8333, 0.4734], ["Ga", 0.0, 0.0, 0.4734], ["Ga", 0.1667, 0.3333, 0.4734], ["Ga", 0.3333, 0.6667, 0.4734], ["Ga", 0.3333, 0.1667, 0.4734], ["Ga", 0.5, 0.5, 0.4734], ["Ga", 0.6667, 0.8333, 0.4734], ["Ga", 0.5, 0.0, 0.4734], ["Ga", 0.6667, 0.3333, 0.4734], ["Ga", 0.8333, 0.6667, 0.4734], ["Ga", 0.8333, 0.1667, 0.4734], ["N", 0.1667, 0.6667, 0.4602], ["N", 0.3333, 1.0, 0.4602], ["N", 0.1667, 0.1667, 0.4602], ["N", 0.3333, 0.5, 0.4602], ["N", 0.5, 0.8333, 0.4602], ["N", 0.5, 0.3333, 0.4602], ["N", 0.6667, 0.6667, 0.4602], ["N", 0.8333, 1.0, 0.4602], ["N", 0.6667, 0.1667, 0.4602], ["N", 0.8333, 0.5, 0.4602], ["N", 0.0, 0.8333, 0.4602], ["N", 1.0, 0.3333, 0.4602], ["Ga", 0.1667, 0.6667, 0.4197], ["Ga", 0.3333, 1.0, 0.4197], ["Ga", 0.1667, 0.1667, 0.4197], ["Ga", 0.3333, 0.5, 0.4197], ["Ga", 0.5, 0.8333, 0.4197], ["Ga", 0.5, 0.3333, 0.4197], ["Ga", 0.6667, 0.6667, 0.4197], ["Ga", 0.8333, 1.0, 0.4197], ["Ga", 0.6667, 0.1667, 0.4197], ["Ga", 0.8333, 0.5, 0.4197], ["Ga", 0.0, 0.8333, 0.4197], ["Ga", 1.0, 0.3333, 0.4197], ["N", 0.0, 0.5, 0.4064], ["N", 0.1667, 0.8333, 0.4064], ["N", 0.0, 0.0, 0.4064], ["N", 0.1667, 0.3333, 0.4064], ["N", 0.3333, 0.6667, 0.4064], ["N", 0.3333, 0.1667, 0.4064], ["N", 0.5, 0.5, 0.4064], ["N", 0.6667, 0.8333, 0.4064], ["N", 0.5, 0.0, 0.4064], ["N", 0.6667, 0.3333, 0.4064], ["N", 0.8333, 0.6667, 0.4064], ["N", 0.8333, 0.1667, 0.4064], ["Ga", 0.0, 0.5, 0.3659], ["Ga", 0.1667, 0.8333, 0.3659], ["Ga", 0.0, 0.0, 0.3659], ["Ga", 0.1667, 0.3333, 0.3659], ["Ga", 0.3333, 0.6667, 0.3659], ["Ga", 0.3333, 0.1667, 0.3659], ["Ga", 0.5, 0.5, 0.3659], ["Ga", 0.6667, 0.8333, 0.3659], ["Ga", 0.5, 0.0, 0.3659], ["Ga", 0.6667, 0.3333, 0.3659], ["Ga", 0.8333, 0.6667, 0.3659], ["Ga", 0.8333, 0.1667, 0.3659], ["N", 0.1667, 0.6667, 0.3526], ["N", 0.3333, 1.0, 0.3526], ["N", 0.1667, 0.1667, 0.3526], ["N", 0.3333, 0.5, 0.3526], ["N", 0.5, 0.8333, 0.3526], ["N", 0.5, 0.3333, 0.3526], ["N", 0.6667, 0.6667, 0.3526], ["N", 0.8333, 1.0, 0.3526], ["N", 0.6667, 0.1667, 0.3526], ["N", 0.8333, 0.5, 0.3526], ["N", 0.0, 0.8333, 0.3526], ["N", 1.0, 0.3333, 0.3526], ["H", 0.3333, 1.0, 0.3315], ["H", 0.1667, 0.1667, 0.3315], ["H", 0.3333, 0.5, 0.3315], ["H", 0.5, 0.8333, 0.3315], ["H", 0.6667, 0.6667, 0.3315], ["H", 0.6667, 0.1667, 0.3315], ["H", 0.8333, 0.5, 0.3315], ["H", 0.0, 0.8333, 0.3315], ["H", 1.0, 0.3333, 0.3315], ["Ga", 0.9968, 0.4957, 0.9997], ["Ga", 0.173, 0.8359, 0.9995], ["Ga", 0.9997, 0.0005, 0.0065], ["Ga", 0.1707, 0.3425, 0.9984], ["Ga", 0.333, 0.6684, 0.0088], ["Ga", 0.3295, 0.1619, 0.9988], ["Ga", 0.5041, 0.5024, 0.9977], ["Ga", 0.6595, 0.8263, 0.9976], ["Ga", 0.5007, 0.0044, 0.9974], ["Ga", 0.6673, 0.3333, 0.0065], ["Ga", 0.8362, 0.672, 0.9992], ["Ga", 0.8389, 0.1669, 0.9978], ["N", 0.1628, 0.6641, 0.0142], ["N", 0.3365, 0.0023, 0.0136], ["N", 0.1667, 0.1718, 0.0127], ["N", 0.3389, 0.5029, 0.014], ["N", 0.5003, 0.8385, 0.0134], ["N", 0.4973, 0.3312, 0.0125], ["N", 0.6674, 0.6665, 0.013], ["N", 0.828, 0.9942, 0.0126], ["N", 0.6714, 0.167, 0.0127], ["N", 0.8331, 0.5029, 0.0136], ["N", 0.006, 0.8362, 0.0139], ["N", 0.0017, 0.3326, 0.0134], ["Ga", 0.1642, 0.6663, 0.0548], ["Ga", 0.3342, 0.0004, 0.0534], ["Ga", 0.1682, 0.1689, 0.054], ["Ga", 0.3341, 0.4982, 0.0546], ["Ga", 0.5026, 0.8365, 0.0543], ["Ga", 0.4982, 0.3333, 0.0539], ["Ga", 0.6666, 0.6667, 0.0531], ["Ga", 0.831, 0.9992, 0.0538], ["Ga", 0.6674, 0.165, 0.0538], ["Ga", 0.8346, 0.5018, 0.0544], ["Ga", 0.0008, 0.8324, 0.0544], ["Ga", 0.0002, 0.3329, 0.0533], ["N", 0.0, 0.5, 0.067], ["N", 0.1667, 0.8333, 0.067], ["N", 0.0, 0.0, 0.067], ["N", 0.1667, 0.3333, 0.067], ["N", 0.3333, 0.6667, 0.067], ["N", 0.3333, 0.1667, 0.067], ["N", 0.5, 0.5, 0.067], ["N", 0.6667, 0.8333, 0.067], ["N", 0.5, 0.0, 0.067], ["N", 0.6667, 0.3333, 0.067], ["N", 0.8333, 0.6667, 0.067], ["N", 0.8333, 0.1667, 0.067], ["Ga", 0.0, 0.5, 0.1076], ["Ga", 0.1667, 0.8333, 0.1076], ["Ga", 0.0, 0.0, 0.1076], ["Ga", 0.1667, 0.3333, 0.1076], ["Ga", 0.3333, 0.6667, 0.1076], ["Ga", 0.3333, 0.1667, 0.1076], ["Ga", 0.5, 0.5, 0.1076], ["Ga", 0.6667, 0.8333, 0.1076], ["Ga", 0.5, 0.0, 0.1076], ["Ga", 0.6667, 0.3333, 0.1076], ["Ga", 0.8333, 0.6667, 0.1076], ["Ga", 0.8333, 0.1667, 0.1076], ["N", 0.1667, 0.6667, 0.1208], ["N", 0.3333, 1.0, 0.1208], ["N", 0.1667, 0.1667, 0.1208], ["N", 0.3333, 0.5, 0.1208], ["N", 0.5, 0.8333, 0.1208], ["N", 0.5, 0.3333, 0.1208], ["N", 0.6667, 0.6667, 0.1208], ["N", 0.8333, 1.0, 0.1208], ["N", 0.6667, 0.1667, 0.1208], ["N", 0.8333, 0.5, 0.1208], ["N", 0.0, 0.8333, 0.1208], ["N", 1.0, 0.3333, 0.1208], ["Ga", 0.1667, 0.6667, 0.1613], ["Ga", 0.3333, 1.0, 0.1613], ["Ga", 0.1667, 0.1667, 0.1613], ["Ga", 0.3333, 0.5, 0.1613], ["Ga", 0.5, 0.8333, 0.1613], ["Ga", 0.5, 0.3333, 0.1613], ["Ga", 0.6667, 0.6667, 0.1613], ["Ga", 0.8333, 1.0, 0.1613], ["Ga", 0.6667, 0.1667, 0.1613], ["Ga", 0.8333, 0.5, 0.1613], ["Ga", 0.0, 0.8333, 0.1613], ["Ga", 1.0, 0.3333, 0.1613], ["N", 0.0, 0.5, 0.1746], ["N", 0.1667, 0.8333, 0.1746], ["N", 0.0, 0.0, 0.1746], ["N", 0.1667, 0.3333, 0.1746], ["N", 0.3333, 0.6667, 0.1746], ["N", 0.3333, 0.1667, 0.1746], ["N", 0.5, 0.5, 0.1746], ["N", 0.6667, 0.8333, 0.1746], ["N", 0.5, 0.0, 0.1746], ["N", 0.6667, 0.3333, 0.1746], ["N", 0.8333, 0.6667, 0.1746], ["N", 0.8333, 0.1667, 0.1746], ["Ga", 0.0, 0.5, 0.2151], ["Ga", 0.1667, 0.8333, 0.2151], ["Ga", 0.0, 0.0, 0.2151], ["Ga", 0.1667, 0.3333, 0.2151], ["Ga", 0.3333, 0.6667, 0.2151], ["Ga", 0.3333, 0.1667, 0.2151], ["Ga", 0.5, 0.5, 0.2151], ["Ga", 0.6667, 0.8333, 0.2151], ["Ga", 0.5, 0.0, 0.2151], ["Ga", 0.6667, 0.3333, 0.2151], ["Ga", 0.8333, 0.6667, 0.2151], ["Ga", 0.8333, 0.1667, 0.2151], ["N", 0.1667, 0.6667, 0.2284], ["N", 0.3333, 1.0, 0.2284], ["N", 0.1667, 0.1667, 0.2284], ["N", 0.3333, 0.5, 0.2284], ["N", 0.5, 0.8333, 0.2284], ["N", 0.5, 0.3333, 0.2284], ["N", 0.6667, 0.6667, 0.2284], ["N", 0.8333, 1.0, 0.2284], ["N", 0.6667, 0.1667, 0.2284], ["N", 0.8333, 0.5, 0.2284], ["N", 0.0, 0.8333, 0.2284], ["N", 1.0, 0.3333, 0.2284], ["H", 0.3333, 1.0, 0.2495], ["H", 0.1667, 0.1667, 0.2495], ["H", 0.3333, 0.5, 0.2495], ["H", 0.5, 0.8333, 0.2495], ["H", 0.6667, 0.6667, 0.2495], ["H", 0.6667, 0.1667, 0.2495], ["H", 0.8333, 0.5, 0.2495], ["H", 0.0, 0.8333, 0.2495], ["H", 1.0, 0.3333, 0.2495], ["Sm", 0.5918, 0.6438, 0.701], ["O", 0.1804, 0.8877, 0.6188], ["O", 0.8713, 0.2715, 0.7685], ["Ca", 0.2407, 0.6287, 0.7057], ["O", 0.1073, 0.103, 0.7264], ["Sm", 0.8658, 0.5607, 0.8218], ["Sm", 0.4648, 0.9267, 0.8151], ["O", 0.787, 0.0532, 0.8503], ["Ca", 0.3943, 0.6399, 0.9389], ["O", 0.9107, 0.1784, 0.6674], ["Sm", 0.3395, 0.003, 0.9335], ["O", 0.316, 0.6135, 0.86], ["Ca", 0.6594, 0.1388, 0.8665], ["O", 0.2021, 0.3862, 0.9616], ["Ca", 0.9443, 0.6721, 0.7033], ["O", 0.8598, 0.1578, 0.9611], ["Ca", 0.2753, 0.4004, 0.873], ["O", 0.6685, 0.7062, 0.7791], ["Ca", 0.8044, 0.8902, 0.8252], ["Sm", 0.2597, 0.3149, 0.7085], ["Sm", 0.5932, 0.3251, 0.7052], ["O", 0.4068, 0.209, 0.6783], ["O", 0.5138, 0.1233, 0.7278], ["O", 0.5412, 0.524, 0.619], ["O", 0.0563, 0.8976, 0.6777], ["O", 0.9448, 0.6855, 0.7804], ["O", 0.9621, 0.0405, 0.792], ["Ca", 0.1107, 0.6833, 0.6365], ["O", 0.5649, 0.003, 0.6206], ["O", 0.7531, 0.8838, 0.901], ["O", 0.9924, 0.4663, 0.8092], ["O", 0.2108, 0.328, 0.6178], ["O", 0.2887, 0.6551, 0.6213], ["Sm", 0.4736, 0.7134, 0.7705], ["Ca", 0.992, 0.1804, 0.7547], ["Ca", 0.1462, 0.1204, 0.8221], ["O", 0.3629, 0.51, 0.7939], ["O", 0.0128, 0.5244, 0.6762], ["O", 0.6157, 0.8004, 0.9611], ["Ca", 0.6968, 0.6806, 0.9334], ["O", 0.877, 0.6424, 0.6193], ["Sm", 0.5002, 0.1202, 0.6478], ["O", 0.4512, 0.3876, 0.8488], ["O", 0.1057, 0.5541, 0.911], ["O", 0.9782, 0.4503, 0.6193], ["Ca", 0.1003, 0.3803, 0.6483], ["Ca", 0.2735, 0.9808, 0.7047], ["O", 0.5112, 0.0253, 0.9603], ["Ca", 0.699, 0.5398, 0.758], ["Sm", 0.2354, 0.7412, 0.8811], ["Sm", 0.571, 0.9613, 0.7185], ["O", 0.1944, 0.8274, 0.9628], ["O", 0.1116, 0.3918, 0.7219], ["Ca", 0.9839, 0.4977, 0.7624], ["Ca", 0.6722, 0.9927, 0.9349], ["O", 0.7126, 0.364, 0.8573], ["O", 0.1773, 0.2265, 0.6694], ["Ca", 0.645, 0.1784, 0.7691], ["Sm", 0.0146, 0.3369, 0.9347], ["O", 0.6505, 0.4355, 0.7982], ["Ca", 0.8883, 0.8493, 0.7645], ["Sm", 0.3875, 0.3684, 0.645], ["O", 0.3013, 0.1427, 0.9616], ["Sm", 0.5947, 0.4291, 0.885], ["Sm", 0.923, 0.9859, 0.6973], ["Ca", 0.4709, 0.7759, 0.6466], ["O", 0.2923, 0.7258, 0.7932], ["O", 0.1614, 0.7617, 0.728], ["Sm", 0.7778, 0.0243, 0.6372], ["O", 0.813, 0.5819, 0.906], ["O", 0.5034, 0.4464, 0.7254], ["O", 0.5497, 0.9397, 0.7664], ["O", 0.8083, 0.0802, 0.7208], ["Sm", 0.9339, 0.0889, 0.8825], ["O", 0.6381, 0.1423, 0.8158], ["Ca", 0.5134, 0.247, 0.8238], ["O", 0.8144, 0.7733, 0.7207], ["O", 0.4747, 0.5366, 0.9052], ["Sm", 0.1402, 0.0399, 0.6418], ["O", 0.6457, 0.2971, 0.619], ["O", 0.4538, 0.9237, 0.8606], ["O", 0.4352, 0.8169, 0.9114], ["O", 0.6541, 0.8197, 0.6172], ["O", 0.56, 0.7762, 0.8262], ["O", 0.4221, 0.9166, 0.679], ["O", 0.3534, 0.1717, 0.6216], ["O", 0.0321, 0.6524, 0.8564], ["Sm", 0.2093, 0.5278, 0.8196], ["Sm", 0.3375, 0.318, 0.9345], ["Ca", 0.8868, 0.2253, 0.8151], ["Sm", 0.5444, 0.7882, 0.8732], ["O", 0.8625, 0.6997, 0.9627], ["O", 0.3792, 0.5263, 0.6772], ["O", 0.9537, 0.0006, 0.6192], ["O", 0.8056, 0.4405, 0.7284], ["O", 0.1526, 0.8497, 0.9074], ["Ca", 0.1941, 0.8388, 0.7753], ["Ca", 0.9105, 0.4539, 0.8831], ["Ca", 0.9415, 0.7791, 0.8759], ["O", 0.4702, 0.7264, 0.7243], ["O", 0.4992, 0.497, 0.9604], ["O", 0.1385, 0.259, 0.9084], ["O", 0.6981, 0.2562, 0.6744], ["O", 0.9831, 0.4873, 0.9627], ["O", 0.1125, 0.3025, 0.8379], ["Ca", 0.7358, 0.7014, 0.6393], ["O", 0.3253, 0.0292, 0.8062], ["O", 0.0061, 0.9816, 0.8545], ["Sm", 0.8057, 0.4439, 0.6453], ["O", 0.701, 0.5392, 0.675], ["Sm", 0.5556, 0.5637, 0.8179], ["Sm", 0.0147, 0.6695, 0.9373], ["Sm", 0.8888, 0.2994, 0.7023], ["O", 0.7587, 0.6688, 0.8428], ["O", 0.8451, 0.2263, 0.9008], ["O", 0.4514, 0.2354, 0.9093], ["O", 0.706, 0.8589, 0.6719]]}, "structure_after_r2scan": {"lattice_angstrom": [[9.567, 5.524, 0.0], [-9.567, 5.524, 0.0], [0.0, 0.0, 48.291]], "sites_fractional": [["Ga", 0.9962, 0.4943, 0.5823], ["Ga", 0.1711, 0.8472, 0.5816], ["Ga", 0.9898, 0.9968, 0.5811], ["Ga", 0.1752, 0.3317, 0.5827], ["Ga", 0.3223, 0.6626, 0.5833], ["Ga", 0.3384, 0.1692, 0.5821], ["Ga", 0.5065, 0.5047, 0.5808], ["Ga", 0.6561, 0.8237, 0.5792], ["Ga", 0.5046, 0.9946, 0.5818], ["Ga", 0.6617, 0.3284, 0.5809], ["Ga", 0.8412, 0.6629, 0.5816], ["Ga", 0.836, 0.1706, 0.5708], ["N", 0.1584, 0.6687, 0.5688], ["N", 0.3434, 0.0055, 0.5681], ["N", 0.1648, 0.1604, 0.5686], ["N", 0.335, 0.5021, 0.5685], ["N", 0.4905, 0.8254, 0.5671], ["N", 0.4998, 0.3345, 0.5673], ["N", 0.6756, 0.668, 0.567], ["N", 0.8257, 0.997, 0.5665], ["N", 0.6654, 0.164, 0.5665], ["N", 0.8306, 0.4927, 0.5675], ["N", 0.9993, 0.8361, 0.5678], ["N", 0.0083, 0.3343, 0.5675], ["Ga", 0.166, 0.6677, 0.5283], ["Ga", 0.3346, 0.0009, 0.5278], ["Ga", 0.167, 0.166, 0.5281], ["Ga", 0.3342, 0.5014, 0.5282], ["Ga", 0.4975, 0.8318, 0.5274], ["Ga", 0.4995, 0.3336, 0.5274], ["Ga", 0.6682, 0.6661, 0.5273], ["Ga", 0.8325, 0.997, 0.526], ["Ga", 0.6632, 0.1662, 0.5261], ["Ga", 0.833, 0.4994, 0.5276], ["Ga", 0.9999, 0.8331, 0.5277], ["Ga", 0.0049, 0.3373, 0.5265], ["N", 0.0, 0.5, 0.514], ["N", 0.1667, 0.8333, 0.514], ["N", 0.0, 0.0, 0.514], ["N", 0.1667, 0.3333, 0.514], ["N", 0.3333, 0.6667, 0.514], ["N", 0.3333, 0.1667, 0.514], ["N", 0.5, 0.5, 0.514], ["N", 0.6667, 0.8333, 0.514], ["N", 0.5, 0.0, 0.514], ["N", 0.6667, 0.3333, 0.514], ["N", 0.8333, 0.6667, 0.514], ["N", 0.8333, 0.1667, 0.514], ["Ga", 0.0, 0.5, 0.4734], ["Ga", 0.1667, 0.8333, 0.4734], ["Ga", 0.0, 0.0, 0.4734], ["Ga", 0.1667, 0.3333, 0.4734], ["Ga", 0.3333, 0.6667, 0.4734], ["Ga", 0.3333, 0.1667, 0.4734], ["Ga", 0.5, 0.5, 0.4734], ["Ga", 0.6667, 0.8333, 0.4734], ["Ga", 0.5, 0.0, 0.4734], ["Ga", 0.6667, 0.3333, 0.4734], ["Ga", 0.8333, 0.6667, 0.4734], ["Ga", 0.8333, 0.1667, 0.4734], ["N", 0.1667, 0.6667, 0.4602], ["N", 0.3333, 1.0, 0.4602], ["N", 0.1667, 0.1667, 0.4602], ["N", 0.3333, 0.5, 0.4602], ["N", 0.5, 0.8333, 0.4602], ["N", 0.5, 0.3333, 0.4602], ["N", 0.6667, 0.6667, 0.4602], ["N", 0.8333, 1.0, 0.4602], ["N", 0.6667, 0.1667, 0.4602], ["N", 0.8333, 0.5, 0.4602], ["N", 0.0, 0.8333, 0.4602], ["N", 1.0, 0.3333, 0.4602], ["Ga", 0.1667, 0.6667, 0.4197], ["Ga", 0.3333, 1.0, 0.4197], ["Ga", 0.1667, 0.1667, 0.4197], ["Ga", 0.3333, 0.5, 0.4197], ["Ga", 0.5, 0.8333, 0.4197], ["Ga", 0.5, 0.3333, 0.4197], ["Ga", 0.6667, 0.6667, 0.4197], ["Ga", 0.8333, 1.0, 0.4197], ["Ga", 0.6667, 0.1667, 0.4197], ["Ga", 0.8333, 0.5, 0.4197], ["Ga", 0.0, 0.8333, 0.4197], ["Ga", 1.0, 0.3333, 0.4197], ["N", 0.0, 0.5, 0.4064], ["N", 0.1667, 0.8333, 0.4064], ["N", 0.0, 0.0, 0.4064], ["N", 0.1667, 0.3333, 0.4064], ["N", 0.3333, 0.6667, 0.4064], ["N", 0.3333, 0.1667, 0.4064], ["N", 0.5, 0.5, 0.4064], ["N", 0.6667, 0.8333, 0.4064], ["N", 0.5, 0.0, 0.4064], ["N", 0.6667, 0.3333, 0.4064], ["N", 0.8333, 0.6667, 0.4064], ["N", 0.8333, 0.1667, 0.4064], ["Ga", 0.0, 0.5, 0.3659], ["Ga", 0.1667, 0.8333, 0.3659], ["Ga", 0.0, 0.0, 0.3659], ["Ga", 0.1667, 0.3333, 0.3659], ["Ga", 0.3333, 0.6667, 0.3659], ["Ga", 0.3333, 0.1667, 0.3659], ["Ga", 0.5, 0.5, 0.3659], ["Ga", 0.6667, 0.8333, 0.3659], ["Ga", 0.5, 0.0, 0.3659], ["Ga", 0.6667, 0.3333, 0.3659], ["Ga", 0.8333, 0.6667, 0.3659], ["Ga", 0.8333, 0.1667, 0.3659], ["N", 0.1667, 0.6667, 0.3526], ["N", 0.3333, 1.0, 0.3526], ["N", 0.1667, 0.1667, 0.3526], ["N", 0.3333, 0.5, 0.3526], ["N", 0.5, 0.8333, 0.3526], ["N", 0.5, 0.3333, 0.3526], ["N", 0.6667, 0.6667, 0.3526], ["N", 0.8333, 1.0, 0.3526], ["N", 0.6667, 0.1667, 0.3526], ["N", 0.8333, 0.5, 0.3526], ["N", 0.0, 0.8333, 0.3526], ["N", 1.0, 0.3333, 0.3526], ["H", 0.3333, 1.0, 0.3315], ["H", 0.1667, 0.1667, 0.3315], ["H", 0.3333, 0.5, 0.3315], ["H", 0.5, 0.8333, 0.3315], ["H", 0.6667, 0.6667, 0.3315], ["H", 0.6667, 0.1667, 0.3315], ["H", 0.8333, 0.5, 0.3315], ["H", 0.0, 0.8333, 0.3315], ["H", 1.0, 0.3333, 0.3315], ["Ga", 0.995, 0.4963, 0.9999], ["Ga", 0.1734, 0.8357, 0.9992], ["Ga", 0.9989, 0.0002, 0.0055], ["Ga", 0.1697, 0.3437, 0.9985], ["Ga", 0.3332, 0.6688, 0.0082], ["Ga", 0.3287, 0.1613, 0.9986], ["Ga", 0.5029, 0.5022, 0.9978], ["Ga", 0.6566, 0.8257, 0.9976], ["Ga", 0.5002, 0.0052, 0.9977], ["Ga", 0.6671, 0.3339, 0.0059], ["Ga", 0.8335, 0.6731, 0.9995], ["Ga", 0.8366, 0.1655, 0.9983], ["N", 0.1625, 0.6636, 0.014], ["N", 0.3353, 0.0019, 0.0137], ["N", 0.1657, 0.172, 0.0126], ["N", 0.3382, 0.503, 0.0142], ["N", 0.4992, 0.8393, 0.0138], ["N", 0.4967, 0.3308, 0.0125], ["N", 0.6651, 0.6668, 0.0134], ["N", 0.8272, 0.993, 0.0127], ["N", 0.671, 0.1682, 0.0131], ["N", 0.8315, 0.5043, 0.0138], ["N", 0.0063, 0.8366, 0.0137], ["N", 0.0001, 0.3326, 0.0134], ["Ga", 0.1644, 0.6663, 0.0545], ["Ga", 0.334, 0.0003, 0.0533], ["Ga", 0.1678, 0.1688, 0.0536], ["Ga", 0.3342, 0.4985, 0.0544], ["Ga", 0.5022, 0.8365, 0.0542], ["Ga", 0.4981, 0.3331, 0.0536], ["Ga", 0.6662, 0.6667, 0.0531], ["Ga", 0.8309, 0.9987, 0.0536], ["Ga", 0.6673, 0.1654, 0.0537], ["Ga", 0.834, 0.5019, 0.0542], ["Ga", 0.001, 0.8327, 0.0541], ["Ga", 0.0001, 0.3329, 0.0532], ["N", 0.0, 0.5, 0.067], ["N", 0.1667, 0.8333, 0.067], ["N", 0.0, 0.0, 0.067], ["N", 0.1667, 0.3333, 0.067], ["N", 0.3333, 0.6667, 0.067], ["N", 0.3333, 0.1667, 0.067], ["N", 0.5, 0.5, 0.067], ["N", 0.6667, 0.8333, 0.067], ["N", 0.5, 0.0, 0.067], ["N", 0.6667, 0.3333, 0.067], ["N", 0.8333, 0.6667, 0.067], ["N", 0.8333, 0.1667, 0.067], ["Ga", 0.0, 0.5, 0.1076], ["Ga", 0.1667, 0.8333, 0.1076], ["Ga", 0.0, 0.0, 0.1076], ["Ga", 0.1667, 0.3333, 0.1076], ["Ga", 0.3333, 0.6667, 0.1076], ["Ga", 0.3333, 0.1667, 0.1076], ["Ga", 0.5, 0.5, 0.1076], ["Ga", 0.6667, 0.8333, 0.1076], ["Ga", 0.5, 0.0, 0.1076], ["Ga", 0.6667, 0.3333, 0.1076], ["Ga", 0.8333, 0.6667, 0.1076], ["Ga", 0.8333, 0.1667, 0.1076], ["N", 0.1667, 0.6667, 0.1208], ["N", 0.3333, 1.0, 0.1208], ["N", 0.1667, 0.1667, 0.1208], ["N", 0.3333, 0.5, 0.1208], ["N", 0.5, 0.8333, 0.1208], ["N", 0.5, 0.3333, 0.1208], ["N", 0.6667, 0.6667, 0.1208], ["N", 0.8333, 1.0, 0.1208], ["N", 0.6667, 0.1667, 0.1208], ["N", 0.8333, 0.5, 0.1208], ["N", 0.0, 0.8333, 0.1208], ["N", 1.0, 0.3333, 0.1208], ["Ga", 0.1667, 0.6667, 0.1613], ["Ga", 0.3333, 1.0, 0.1613], ["Ga", 0.1667, 0.1667, 0.1613], ["Ga", 0.3333, 0.5, 0.1613], ["Ga", 0.5, 0.8333, 0.1613], ["Ga", 0.5, 0.3333, 0.1613], ["Ga", 0.6667, 0.6667, 0.1613], ["Ga", 0.8333, 1.0, 0.1613], ["Ga", 0.6667, 0.1667, 0.1613], ["Ga", 0.8333, 0.5, 0.1613], ["Ga", 0.0, 0.8333, 0.1613], ["Ga", 1.0, 0.3333, 0.1613], ["N", 0.0, 0.5, 0.1746], ["N", 0.1667, 0.8333, 0.1746], ["N", 0.0, 0.0, 0.1746], ["N", 0.1667, 0.3333, 0.1746], ["N", 0.3333, 0.6667, 0.1746], ["N", 0.3333, 0.1667, 0.1746], ["N", 0.5, 0.5, 0.1746], ["N", 0.6667, 0.8333, 0.1746], ["N", 0.5, 0.0, 0.1746], ["N", 0.6667, 0.3333, 0.1746], ["N", 0.8333, 0.6667, 0.1746], ["N", 0.8333, 0.1667, 0.1746], ["Ga", 0.0, 0.5, 0.2151], ["Ga", 0.1667, 0.8333, 0.2151], ["Ga", 0.0, 0.0, 0.2151], ["Ga", 0.1667, 0.3333, 0.2151], ["Ga", 0.3333, 0.6667, 0.2151], ["Ga", 0.3333, 0.1667, 0.2151], ["Ga", 0.5, 0.5, 0.2151], ["Ga", 0.6667, 0.8333, 0.2151], ["Ga", 0.5, 0.0, 0.2151], ["Ga", 0.6667, 0.3333, 0.2151], ["Ga", 0.8333, 0.6667, 0.2151], ["Ga", 0.8333, 0.1667, 0.2151], ["N", 0.1667, 0.6667, 0.2284], ["N", 0.3333, 1.0, 0.2284], ["N", 0.1667, 0.1667, 0.2284], ["N", 0.3333, 0.5, 0.2284], ["N", 0.5, 0.8333, 0.2284], ["N", 0.5, 0.3333, 0.2284], ["N", 0.6667, 0.6667, 0.2284], ["N", 0.8333, 1.0, 0.2284], ["N", 0.6667, 0.1667, 0.2284], ["N", 0.8333, 0.5, 0.2284], ["N", 0.0, 0.8333, 0.2284], ["N", 1.0, 0.3333, 0.2284], ["H", 0.3333, 1.0, 0.2495], ["H", 0.1667, 0.1667, 0.2495], ["H", 0.3333, 0.5, 0.2495], ["H", 0.5, 0.8333, 0.2495], ["H", 0.6667, 0.6667, 0.2495], ["H", 0.6667, 0.1667, 0.2495], ["H", 0.8333, 0.5, 0.2495], ["H", 0.0, 0.8333, 0.2495], ["H", 1.0, 0.3333, 0.2495], ["Sm", 0.5826, 0.6637, 0.7006], ["O", 0.1827, 0.8977, 0.6183], ["O", 0.8314, 0.2907, 0.7558], ["Ca", 0.2278, 0.6455, 0.7043], ["O", 0.0844, 0.1139, 0.7315], ["Sm", 0.8356, 0.5503, 0.8204], ["Sm", 0.4383, 0.9283, 0.8144], ["O", 0.7348, 0.0236, 0.8521], ["Ca", 0.3785, 0.6428, 0.9375], ["O", 0.8925, 0.1919, 0.6676], ["Sm", 0.3425, 0.0024, 0.9313], ["O", 0.3039, 0.6133, 0.8589], ["Ca", 0.6296, 0.1405, 0.8689], ["O", 0.199, 0.3943, 0.9621], ["Ca", 0.9421, 0.6944, 0.7036], ["O", 0.8523, 0.1484, 0.9617], ["Ca", 0.2523, 0.4021, 0.8735], ["O", 0.6528, 0.7172, 0.7791], ["Ca", 0.7718, 0.8777, 0.8227], ["Sm", 0.2424, 0.3299, 0.7136], ["Sm", 0.5704, 0.3359, 0.7056], ["O", 0.3802, 0.2068, 0.6777], ["O", 0.4865, 0.1295, 0.7285], ["O", 0.5424, 0.5252, 0.6175], ["O", 0.0548, 0.9061, 0.6779], ["O", 0.9209, 0.6945, 0.7797], ["O", 0.9231, 0.0566, 0.7934], ["Ca", 0.1079, 0.6935, 0.6372], ["O", 0.545, 0.9943, 0.6194], ["O", 0.7455, 0.8799, 0.9023], ["O", 0.9505, 0.4424, 0.8052], ["O", 0.1935, 0.3205, 0.6199], ["O", 0.282, 0.6584, 0.6201], ["Sm", 0.4458, 0.7155, 0.7699], ["Ca", 0.9629, 0.195, 0.7561], ["Ca", 0.1191, 0.1217, 0.8211], ["O", 0.3167, 0.4959, 0.7924], ["O", 0.0063, 0.5416, 0.6762], ["O", 0.6008, 0.7955, 0.9617], ["Ca", 0.6845, 0.6808, 0.9339], ["O", 0.8728, 0.6524, 0.6192], ["Sm", 0.483, 0.1171, 0.6474], ["O", 0.413, 0.3735, 0.848], ["O", 0.094, 0.5518, 0.9102], ["O", 0.9773, 0.4601, 0.6195], ["Ca", 0.0917, 0.388, 0.6509], ["Ca", 0.2609, 0.9881, 0.705], ["O", 0.5149, 0.0319, 0.961], ["Ca", 0.6902, 0.5583, 0.7574], ["Sm", 0.2207, 0.7452, 0.8793], ["Sm", 0.5587, 0.9744, 0.7183], ["O", 0.1961, 0.8224, 0.9626], ["O", 0.0996, 0.416, 0.7245], ["Ca", 0.975, 0.52, 0.7597], ["Ca", 0.6666, 0.9904, 0.9356], ["O", 0.7009, 0.3659, 0.8558], ["O", 0.1459, 0.2236, 0.6746], ["Ca", 0.6138, 0.1898, 0.7694], ["Sm", 0.0013, 0.3337, 0.9347], ["O", 0.6174, 0.43, 0.7963], ["Ca", 0.868, 0.872, 0.7618], ["Sm", 0.3909, 0.3893, 0.6476], ["O", 0.2972, 0.1381, 0.9617], ["Sm", 0.5848, 0.4441, 0.8824], ["Sm", 0.9274, 0.0191, 0.6952], ["Ca", 0.4579, 0.779, 0.6467], ["O", 0.2534, 0.7238, 0.7924], ["O", 0.1439, 0.7704, 0.729], ["Sm", 0.7665, 0.0365, 0.6356], ["O", 0.8038, 0.585, 0.9054], ["O", 0.4862, 0.4645, 0.7271], ["O", 0.5264, 0.9487, 0.7666], ["O", 0.797, 0.0802, 0.7217], ["Sm", 0.9203, 0.0909, 0.8808], ["O", 0.6163, 0.1489, 0.8155], ["Ca", 0.4807, 0.2418, 0.8233], ["O", 0.8034, 0.7821, 0.7198], ["O", 0.4549, 0.5363, 0.9055], ["Sm", 0.1409, 0.0594, 0.6419], ["O", 0.6496, 0.2898, 0.6178], ["O", 0.4296, 0.9304, 0.8611], ["O", 0.4291, 0.8301, 0.9122], ["O", 0.6417, 0.8184, 0.6163], ["O", 0.5282, 0.7747, 0.8226], ["O", 0.396, 0.9122, 0.6785], ["O", 0.3554, 0.1877, 0.6202], ["O", 0.0123, 0.6441, 0.8544], ["Sm", 0.1722, 0.5262, 0.8194], ["Sm", 0.3311, 0.3168, 0.934], ["Ca", 0.8488, 0.2066, 0.8175], ["Sm", 0.5434, 0.8008, 0.8719], ["O", 0.8526, 0.7095, 0.9632], ["O", 0.3536, 0.5408, 0.676], ["O", 0.9441, 0.0014, 0.6186], ["O", 0.7953, 0.4773, 0.7247], ["O", 0.1342, 0.8521, 0.9064], ["Ca", 0.1658, 0.8487, 0.7748], ["Ca", 0.8948, 0.4516, 0.8828], ["Ca", 0.9203, 0.7773, 0.8753], ["O", 0.4495, 0.7381, 0.7235], ["O", 0.4992, 0.4952, 0.9607], ["O", 0.1255, 0.2552, 0.9084], ["O", 0.675, 0.2569, 0.6756], ["O", 0.9669, 0.4834, 0.9633], ["O", 0.0621, 0.2855, 0.8431], ["Ca", 0.7295, 0.7111, 0.6386], ["O", 0.2954, 0.0379, 0.8053], ["O", 0.9745, 0.9681, 0.8507], ["Sm", 0.7968, 0.449, 0.6459], ["O", 0.6471, 0.5285, 0.6714], ["Sm", 0.5158, 0.5537, 0.8167], ["Sm", 0.0022, 0.6719, 0.9371], ["Sm", 0.8687, 0.3151, 0.7063], ["O", 0.711, 0.6534, 0.8469], ["O", 0.8238, 0.224, 0.9004], ["O", 0.4501, 0.2348, 0.9076], ["O", 0.6921, 0.8706, 0.6704]]}, "definitions": "The barrier for holes is the channel's valence edge less the insulator's, and that for electrons is the insulator's conduction edge less the channel's. By our own rule, the glass's valence edge passes over one filled level for every 20 anions, which in oxides usually puts it 0.2 to 0.7 eV under the highest, and with nitrogen can put it further. Its conduction edge passes over up to as many empty levels that are spread over fewer than ten atoms.", "run_times": ["r²SCAN and HSE06 on the channel's crystal in our DFT code (4 atoms): 11 s on 16 vCPUs (Intel Xeon).", "melt, quench and vibrations of the glass with PET-MAD, 6 runs (99 atoms): 1,179 to 1,565 s each on 4 vCPUs (AMD EPYC).", "r²SCAN relaxation of the glass in our DFT code, 6 runs (99 atoms): 153 to 1,030 s each on 16 vCPUs (AMD EPYC, Intel Xeon).", "levels of the glass in our DFT code, once with HSE06 and twice with dielectric-dependent PBE0, 6 runs (99 atoms): 249 to 1,017 s each on 16 vCPUs (AMD EPYC, Intel Xeon).", "melt and quench of the insulator on the channel with PET-MAD, 10 runs (285 atoms): 879 to 1,472 s each on 16 vCPUs (AMD EPYC, Intel Xeon).", "r²SCAN relaxation of the stack in our DFT code, 10 runs (375 atoms): 593 to 1,006 s each on 16 vCPUs (AMD EPYC, Intel Xeon)."]}